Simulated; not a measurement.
{"material": "CoSn", "family": "compounds of solder joints and wire bonds", "design": {"compound": "CoSn", "pad": "Co", "solder": "Sn"}, "formula": "CoSn", "started_from": "a structure of the plain compound from a list of calculated crystals, which a learned potential may have relaxed", "space_group_of_that_start": "P6/mmm", "method": "r²SCAN, at 0 K, with the cell and atoms relaxed and without spin–orbit coupling", "check_against_measurements": {"summary": "For plain compounds the change of volume passed its check against diffraction, where differences between two missed by 1.6 percentage points (root mean square, 106 crystals), or 2.1 for those of Fe and Co (19). Differences in the heat missed calorimetry's by 11 kJ for each mole of atoms on 44 crystals, and by 9 on 8 of Fe and Co. Young's modulus was compared with measurements on 15, one of them calculated in another structure, while Fe₃Al, tried later, gave no value. The energy above rivals is unchecked.", "properties": {"change of volume": {"bar": "met", "least_change_taken_as_resolved": "2.2 percentage points"}, "heat of reaction": {"bar": "missed, with an error in a change of 11 kJ for each mole of atoms, against a bar of 8 and 27 for predicting no change", "least_change_taken_as_resolved": "11.1 kJ/mol of atoms"}, "Young's modulus": {"bar": "missed, with an error in a ratio of a factor of 1.33, against a bar of 1.22 and 1.58 for predicting no change", "least_change_taken_as_resolved": "34%"}}}, "warnings": "The compound is in the lowest of the ordered structures that were tried, which isn't always the one that is known, and it may form only when hot or under pressure. Most measured compounds of Cu, Ni, Fe and Co give out more heat than is calculated, so a positive heat needn't mean that one doesn't form. The rivals are the elements and a list of binary compounds, calculated in the same way, with no solid solutions or ternary compounds. Phonons aren't tested.", "volume_change_on_forming_from_the_solid_elements_percent": -13.07, "heat_of_formation_kJ_per_mole_of_atoms": -1.17, "energy_above_its_rivals_kJ_per_mole_of_atoms": -0.97, "rivals_lowest_mixture_by_shares_of_the_atoms": {"Co": 0.333, "CoSn3": 0.667}, "largest_move_of_an_atom_on_relaxing_angstrom": 0.0, "largest_strain_of_the_cells_shape_percent": 0.4, "passes_the_test_of_stability": true, "test_of_stability": "On relaxing, no atom moves by over 0.6 Å and the cell's shape strains by at most 12%. The crystal also lies at most 5 kJ for each mole of atoms above its rivals, or, if the compound without additives already lies above its own rivals, at most 5 kJ more than that.", "volume_cubic_angstrom_per_atom": 16.598, "density_g_per_cm3": 8.886, "structure_before_relaxing": {"cell_angstrom": [[5.2911, 0.0, 0.0], [-2.6455, 4.5822, 0.0], [0.0, 0.0, 4.2371]], "symbols": ["Co", "Co", "Co", "Sn", "Sn", "Sn"], "fractional_positions": [[0.0, 0.5, 0.0], [0.5, 0.5, 0.0], [0.5, 0.0, 0.0], [0.66667, 0.33333, 0.5], [0.33333, 0.66667, 0.5], [0.0, 0.0, 0.0]]}, "structure_after_relaxing": {"cell_angstrom": [[5.246, 0.0, 0.0], [-2.623, 4.5432, 0.0], [-0.0, 0.0, 4.1785]], "symbols": ["Co", "Co", "Co", "Sn", "Sn", "Sn"], "fractional_positions": [[-0.0, 0.5, 0.0], [0.5, 0.5, 0.0], [0.5, -0.0, -0.0], [0.66667, 0.33333, 0.5], [0.33333, 0.66667, 0.5], [-0.0, 0.0, 0.0]]}, "hill_moduli_GPa": {"young": 207.1, "bulk": 143.8, "shear": 82.2}, "elastic_constants_in_the_relaxed_structures_axes_GPa": [[252.1, 103.9, 73.2, 0.0, 0.0, -0.0], [103.9, 252.1, 73.2, 0.0, 0.0, -0.0], [73.2, 73.2, 289.1, -0.0, 0.0, -0.0], [0.0, 0.0, -0.0, 79.9, 0.0, -0.0], [0.0, 0.0, 0.0, 0.0, 79.9, -0.0], [-0.0, -0.0, -0.0, -0.0, -0.0, 74.1]], "elasticity": "Voigt order xx, yy, zz, yz, xz, xy, with engineering shears, from stresses under strains of about 1% with the atoms relaxed. The moduli are Hill's means for random grains.", "run_times": ["r²SCAN relaxation of the cell (6 atoms): 234 s on 4 vCPUs (Intel Xeon).", "r²SCAN relaxation of the cell (6 atoms): 252 s on 16 vCPUs (AMD EPYC).", "r²SCAN relaxation in a strained cell, 3 runs (6 atoms): 54 to 98 s each on 16 vCPUs (AMD EPYC, Intel Xeon).", "r²SCAN relaxation in a strained cell, 2 runs (6 atoms): 21 to 22 s each on 4 vCPUs (AMD EPYC).", "r²SCAN bands in the DFT code (6 atoms): 15 s on 16 vCPUs (AMD EPYC)."]}